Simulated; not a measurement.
{"formula": "ScTaB4", "space_group": "Immm", "property": "Bader charges", "method": {"name": "r²SCAN, with Bader's analysis of the density", "program": "our DFT code", "known_error": "In our tests on over 100 crystals, our DFT code's and VASP's mean charges of an element differed by 0.01 e in the median, and by about 0.3 e at most, in perchlorates, where our DFT code's match a calculation with all the electrons."}, "notes": ["A Bader charge is not an oxidation state: in a salt it's usually smaller, and in an alloy it also counts how the atoms share the space.", "Our own script averages the atoms' charges, and gives any maximum of the density on a bond between two like atoms of a non-metal or metalloid to those atoms.", "Electrons between the atoms, as in an electride, count as an atom's unless the density has a maximum there.", "The values leave out spin–orbit coupling."], "values": {"mean_charges_e": {"Sc": 1.54, "Ta": 1.51, "B": -0.76}, "mean_basin_volumes_Å3": {"Sc": 8.7, "Ta": 12.2, "B": 8.8}}, "structure": {"cell": {"a": 3.092, "b": 5.355, "c": 6.784}, "sites": [["Sc", "2a", 0, 0, 0], ["Ta", "2c", 0.5, 0.5, 0], ["B", "8l", 0, 0.3345, 0.2513]], "relaxed_in": "r²SCAN", "starting_structure": "a calculated one, made by putting other elements into a structure from the Materials Project or the Crystallography Open Database and relaxing it with the learned potential PET-OMat"}, "ground_state": {"method": "r²SCAN", "program": "our DFT code", "energy_above_hull_meV_per_atom": 0, "magnetic_order": "none"}, "run_times": {"this_property": ["Our DFT code, r²SCAN single point with Bader charges (6 atoms, 1,728 k-points): 21 s on 4 vCPUs (AMD EPYC)."]}}